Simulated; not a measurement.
{"formula": "HfPdPt", "space_group": "I4mm", "property": "Bader charges", "method": {"name": "r²SCAN, with Bader's analysis of the density", "program": "our DFT code", "known_error": "In our tests on over 100 crystals, our DFT code's and VASP's mean charges of an element differed by 0.01 e in the median, and by about 0.3 e at most, in perchlorates, where our DFT code's match a calculation with all the electrons."}, "notes": ["A Bader charge is not an oxidation state: in a salt it's usually smaller, and in an alloy it also counts how the atoms share the space.", "Our own script averages the atoms' charges, and gives any maximum of the density on a bond between two like atoms of a non-metal or metalloid to those atoms.", "Electrons between the atoms, as in an electride, count as an atom's unless the density has a maximum there.", "The values leave out spin–orbit coupling."], "values": {"mean_charges_e": {"Hf": 1.87, "Pd": -0.7, "Pt": -1.17}, "mean_basin_volumes_Å3": {"Hf": 12.3, "Pd": 17.9, "Pt": 20.8}}, "structure": {"cell": {"a": 3.426, "c": 8.689}, "sites": [["Hf", "2a", 0, 0, 0], ["Pd", "2a", 0, 0, 0.3345], ["Pt", "2a", 0, 0, 0.6559]], "relaxed_in": "r²SCAN", "starting_structure": "a calculated one from the Open Quantum Materials Database"}, "ground_state": {"method": "r²SCAN", "program": "our DFT code", "energy_above_hull_meV_per_atom": 66, "magnetic_order": "none"}, "run_times": {"this_property": ["Our DFT code, r²SCAN single point with Bader charges (3 atoms, 4,000 k-points): 49 s on 4 vCPUs (Intel Xeon)."]}}